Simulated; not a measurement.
{"formula": "BaLaFeTiO6", "space_group": "F-43m", "property": "electric field gradients and quadrupole couplings", "method": {"name": "r²SCAN+U (U = 2.5 eV on Fe and 1.4 eV on Ti)", "program": "dft", "known_error": "In our tests on 74 crystals, none a known magnet or with a U, 83 quadrupole couplings lay typically 10% from the measured ones, but small ones can be far off, and in four salts with nearly degenerate d orbitals Fe's Mössbauer splittings were mostly 1.6 to 3 times too large."}, "notes": ["The gradients are for atoms at rest. Vzz is the tensor's principal value of largest size. A coupling is the size of eQVzz/h, for the isotope's tabulated quadrupole moment Q (Stone, IAEA, INDC(NDS)-0833, 2021).", "The gradients are those of the magnetic state, whose order, uneven filling of the orbitals or slight distortion can give a site a gradient or an asymmetry that the structure's symmetry forbids. Where it makes a site's atoms differ, the largest is given. An NQR line leaves out the hyperfine field of that order, which would split it.", "The remaining notes are on the crystal's structure and ground state.", "In our tests on oxides, the gap in r²SCAN with a U missed measured ones by 0.5 eV on average, and was about as often too wide as too narrow.", "r²SCAN+U can choose the wrong magnetic order, or give one to a crystal that really has none."], "structure": {"cell": {"a": 7.931}, "sites": [["Ba", "4a", 0, 0, 0], ["La", "4b", 0.5, 0.5, 0.5], ["Fe", "4c", 0.25, 0.25, 0.25], ["Ti", "4d", 0.75, 0.75, 0.75], ["O", "24g", 0.5034, 0.25, 0.25]], "relaxed_in": "r²SCAN+U (U = 2.5 eV on Fe and 1.4 eV on Ti)", "starting_structure": "a calculated one from the Materials Project"}, "values": {"sites": {"Ba": {"Vzz_1e21_V_per_m2": 0.0}, "La": {"Vzz_1e21_V_per_m2": 0.0}, "Fe": {"Vzz_1e21_V_per_m2": 0.0}, "Ti": {"Vzz_1e21_V_per_m2": -0.036, "asymmetry": 0.0, "isotope": "49Ti", "quadrupole_coupling_size_MHz": 0.214, "highest_NQR_line_MHz": 0.046}, "O": {"Vzz_1e21_V_per_m2": -3.62, "asymmetry": 0.3, "Vzz_axis": "along ⟨110⟩", "isotope": "17O", "quadrupole_coupling_size_MHz": 2.24, "highest_NQR_line_MHz": 0.66}}}, "ground_state": {"method": "r²SCAN+U", "program": "dft", "energy_above_hull_meV_per_atom": 51, "magnetic_order": "antiferromagnetic"}, "notes_on_the_results": {"notes": ["By Löwdin's projections, O's p orbital along the axis of Vzz holds 1.72 electrons, and the two across it 1.66 each on average. These counts move charge from anions to cations, so they compare only between sites with like neighbours, and to about 0.03 electron. In our tests an imbalance of under 0.2 electron followed the gradient poorly."]}, "run_times": {"this_property": ["r²SCAN+U single point with electric field gradients (20 atoms, 256 k-points, spin-polarised): 33 s on 16 vCPUs (AMD EPYC).", "r²SCAN+U single point (20 atoms, 256 k-points, spin-polarised): 34 s on 16 vCPUs (AMD EPYC).", "Together these used 18 vCPU-minutes."]}}